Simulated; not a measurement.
{"material": "amorphous Si₄₉H₃₅C₁₆ at 2.023 g/cm³", "family": "covalent amorphous films", "design": {"base": "Si", "second": "C", "second_percent": 16, "third": "H", "third_percent": 35, "fourth": null, "fourth_percent": 0, "packing": 92}, "nominal_atomic_percent": {"C": 16.0, "H": 35.0, "Si": 49.0}, "method": "One cell of this glass, which learned potentials quenched from the melt and DFT then relaxed. One cell's values scatter about the glass's. Springs hindered gas molecules from forming while it was hot, and where there is Si they also hinder any O from bonding to C or H. The density is an input. So fast a quench leaves far more dangling bonds than a real film has, and the composition may really crystallise or unmix. VASP then calculated the cells in r²SCAN+rVV10 at one k-point, without spin. A cell counts as relaxed if no force is over 0.15 eV/Å. A learned potential proposes how the ions follow a strain or a field, and directions in which it slides are pinned. That can leave one cell's modulus a fifth too high. The moduli are Voigt's averages, an upper bound. Neighbours are counted within 0.4 Å of the sum of their covalent radii but not across four-membered rings, and their means are over the atoms other than hydrogen. The mean bond length averages each kind of bond's median, and leaves out bonds to hydrogen. The formation energy is from the elements' crystals and molecules, whose runs had their own cutoff and k-meshes, with no correction. The electrons' responses are plain r²SCAN's. The spectrum is of independent electrons on a finer mesh, with the empty bands raised by HSE06's shift. The index is at 633 nm, from ε∞ in a finite field, with that spectrum's dispersion. A defect's absorption can pull a cell's index below √ε∞.", "check_against_measurements": {"summary": "Against measurements on deposited films, at their measured densities, this method's mean error, and its root-mean-square error in a change, were: Young's modulus 15% high and 31% (9 cases, and 4 with no value); index 31% high and 76% (10 cases, and 7 with no value); dielectric constant κ 4% low and 23% (13 cases, and 1 with no value). Over amorphous materials of all sorts, they were 1% high and 2% for 50 bond lengths, and 1% high and 13% for 53 coordination numbers. The index did no better than predicting no change. No formation energy or thermal conductivity was compared.", "properties": {"Young's modulus": {"bar": "missed, with an error in a change of 31%, against a bar of 22% and 143% for predicting no change", "least_change_taken_as_resolved": "37%"}, "dielectric constant κ": {"bar": "missed, with an error in a change of 23%, against a bar of 15% and 40% for predicting no change", "least_change_taken_as_resolved": "27%"}, "mean bond length": {"bar": "missed, with an error in a change of 2.7% among films, against a bar of 2% and 22% for predicting no change", "least_change_taken_as_resolved": "4%"}, "mean coordination number": {"bar": "missed, with an error in a change of 13% (15% among films), against a bar of 10% and 69% for predicting no change", "least_change_taken_as_resolved": "17%"}}, "failed": {"refractive index": "an error in a change of 76%, against a bar of 3.5% and 18% for predicting no change"}}, "caution": "Some of these results are doubtful; see the notes after them.", "atoms_in_the_cell": {"C": 21, "H": 46, "Si": 64}, "density_g_per_cm3": 2.023, "youngs_modulus_gpa": 60.28, "mean_coordination": 4.0, "mean_bond_length_angstrom": 2.217, "formation_energy_ev_per_atom": 0.144, "pressure_gpa": 2.796, "bulk_modulus_gpa": 47.601, "shear_modulus_gpa": 23.383, "failures": [], "structure_from_the_learned_potential": {"cubic_cell_side_angstrom": 11.983, "positions_angstrom": {"C": [[7.43, 4.784, 8.127], [9.067, 9.337, 4.243], [8.426, 7.629, 7.637], [8.272, 6.701, 2.825], [9.046, 1.052, 1.255], [6.862, 4.566, 0.883], [7.271, 11.276, 8.913], [7.463, 6.33, 3.823], [7.008, 7.804, 7.405], [7.191, 3.355, 7.675], [7.43, 4.926, 9.665], [10.445, 8.588, 1.629], [8.737, 6.896, 11.828], [8.097, 11.543, 7.64], [5.485, 9.829, 3.973], [7.502, 9.414, 1.242], [8.996, 7.318, 8.912], [9.376, 9.903, 10.936], [6.159, 0.338, 9.105], [7.083, 2.574, 3.571], [7.263, 11.273, 6.391]], "H": [[4.865, 9.745, 3.083], [9.016, 1.07, 2.345], [6.707, 5.557, 3.722], [6.482, 2.046, 2.835], [5.694, 1.225, 5.54], [8.273, 8.987, 4.902], [9.279, 0.034, 0.945], [6.098, 8.933, 4.07], [8.628, 10.101, 3.599], [5.475, 0.415, 0.49], [5.548, 0.472, 8.21], [8.418, 5.081, 7.75], [6.578, 1.31, 9.368], [6.169, 4.957, 0.145], [7.204, 8.853, 2.121], [6.454, 4.608, 10.046], [7.204, 3.263, 6.587], [6.491, 8.35, 8.2], [5.789, 9.754, 10.634], [8.062, 1.327, 0.879], [7.69, 10.444, 1.545], [7.878, 3.126, 3.076], [7.213, 11.551, 11.579], [8.168, 4.228, 10.084], [6.624, 7.512, 10.261], [6.761, 8.249, 6.442], [6.238, 2.971, 8.035], [6.128, 10.703, 3.885], [6.802, 10.293, 8.797], [7.518, 1.86, 4.266], [9.064, 7.584, 6.756], [6.249, 11.648, 6.497], [6.289, 4.344, 1.782], [8.418, 0.609, 7.639], [7.255, 3.623, 0.507], [4.849, 9.928, 4.85], [7.175, 10.206, 6.198], [7.521, 6.763, 4.821], [5.278, 6.389, 8.822], [6.454, 3.27, 4.126], [7.702, 11.734, 5.504], [6.648, 9.43, 0.566], [9.028, 0.588, 10.424], [7.98, 2.71, 8.073], [5.488, 0.051, 9.913], [6.044, 7.152, 1.355]], "Si": [[10.968, 6.442, 4.536], [4.38, 9.315, 10.514], [3.195, 3.089, 8.905], [8.996, 8.701, 0.387], [2.089, 1.04, 9.308], [0.072, 11.842, 2.878], [11.652, 7.261, 1.009], [10.915, 0.4, 4.772], [4.599, 6.89, 1.557], [8.224, 11.323, 10.534], [9.67, 10.46, 7.523], [0.619, 0.805, 6.369], [0.103, 8.549, 9.87], [1.315, 9.986, 8.62], [10.443, 4.37, 3.738], [2.411, 9.64, 6.656], [11.653, 10.022, 1.469], [10.371, 10.166, 5.324], [10.412, 5.975, 11.563], [1.533, 6.113, 7.096], [1.503, 4.748, 9.024], [4.567, 5.735, 5.866], [11.772, 0.526, 9.978], [0.348, 3.195, 4.33], [0.622, 6.355, 2.852], [9.786, 9.019, 9.336], [3.78, 3.546, 6.546], [11.658, 11.495, 7.981], [11.22, 10.48, 11.169], [10.371, 2.255, 0.712], [8.265, 5.75, 1.227], [3.79, 3.055, 11.339], [3.655, 6.437, 3.708], [2.249, 11.763, 0.312], [11.219, 4.161, 8.806], [1.662, 4.189, 5.904], [2.343, 4.898, 2.404], [11.855, 2.98, 6.867], [1.528, 2.359, 11.221], [2.762, 10.968, 10.14], [1.858, 8.11, 3.698], [0.554, 1.412, 1.209], [2.048, 9.815, 2.0], [0.486, 8.97, 5.498], [11.215, 2.682, 10.589], [3.673, 1.377, 3.013], [6.216, 6.045, 7.421], [3.563, 5.115, 0.417], [10.192, 4.405, 1.435], [7.851, 6.682, 10.241], [2.717, 11.833, 5.8], [3.433, 8.665, 0.56], [4.186, 1.131, 0.716], [9.677, 7.914, 3.222], [11.535, 7.145, 6.703], [2.516, 6.072, 10.593], [3.983, 7.335, 9.273], [10.738, 6.512, 9.013], [1.815, 2.675, 2.685], [3.379, 7.491, 7.026], [1.44, 7.801, 11.61], [10.158, 2.576, 5.256], [4.288, 1.602, 5.312], [2.312, 11.54, 3.515]]}}, "structure_relaxed_by_dft": {"cubic_cell_side_angstrom": 11.983, "positions_angstrom": {"C": [[7.586, 4.729, 8.032], [9.033, 9.345, 4.258], [8.401, 7.691, 7.693], [8.232, 6.697, 2.835], [9.041, 0.96, 1.288], [6.805, 4.582, 0.868], [7.236, 11.284, 8.916], [7.414, 6.333, 3.835], [6.966, 7.761, 7.457], [7.333, 3.297, 7.577], [7.62, 4.824, 9.584], [10.427, 8.564, 1.638], [8.757, 6.841, 11.841], [8.084, 11.531, 7.651], [5.473, 9.878, 3.948], [7.477, 9.396, 1.259], [9.005, 7.322, 8.938], [9.32, 9.909, 10.96], [6.153, 0.382, 9.089], [7.097, 2.535, 3.487], [7.249, 11.259, 6.4]], "H": [[4.832, 9.787, 3.069], [9.062, 0.973, 2.383], [6.662, 5.552, 3.732], [6.469, 2.012, 2.764], [5.706, 1.156, 5.416], [8.243, 8.983, 4.923], [9.305, 11.934, 0.959], [6.073, 8.971, 4.05], [8.587, 10.114, 3.618], [5.376, 0.418, 0.44], [5.609, 0.591, 8.16], [8.56, 5.044, 7.63], [6.595, 1.327, 9.428], [6.163, 5.016, 0.101], [7.183, 8.85, 2.152], [6.677, 4.419, 9.978], [7.37, 3.2, 6.486], [6.399, 8.234, 8.271], [5.762, 9.854, 10.688], [8.027, 1.197, 0.959], [7.698, 10.43, 1.544], [7.886, 3.075, 2.965], [7.147, 11.558, 11.593], [8.421, 4.166, 9.965], [6.575, 7.301, 10.265], [6.708, 8.245, 6.512], [6.357, 2.934, 7.917], [6.128, 10.742, 3.829], [6.746, 10.306, 8.8], [7.542, 1.814, 4.174], [9.043, 7.742, 6.81], [6.244, 11.671, 6.496], [6.179, 4.377, 1.742], [8.416, 0.595, 7.649], [7.182, 3.623, 0.498], [4.855, 10.003, 4.839], [7.129, 10.187, 6.233], [7.46, 6.779, 4.833], [5.285, 6.03, 8.617], [6.489, 3.241, 4.059], [7.702, 11.685, 5.499], [6.614, 9.427, 0.589], [8.963, 0.615, 10.44], [8.099, 2.634, 8.0], [5.414, 0.086, 9.838], [6.058, 7.253, 1.346]], "Si": [[10.888, 6.411, 4.555], [4.346, 9.426, 10.576], [3.323, 3.131, 8.818], [8.968, 8.664, 0.398], [2.141, 1.187, 9.474], [0.031, 11.846, 2.909], [11.643, 7.214, 1.067], [10.926, 0.383, 4.826], [4.613, 7.018, 1.57], [8.171, 11.332, 10.553], [9.662, 10.446, 7.545], [0.624, 0.722, 6.407], [0.058, 8.487, 9.895], [1.278, 9.928, 8.651], [10.328, 4.332, 3.82], [2.422, 9.618, 6.681], [11.648, 10.006, 1.498], [10.344, 10.16, 5.345], [10.454, 5.865, 11.621], [1.573, 6.098, 7.083], [1.599, 4.761, 9.029], [4.623, 5.776, 5.827], [11.836, 0.469, 10.039], [0.275, 3.234, 4.347], [0.568, 6.324, 2.935], [9.775, 9.017, 9.375], [3.828, 3.568, 6.432], [11.64, 11.47, 8.039], [11.19, 10.461, 11.211], [10.302, 2.229, 0.711], [8.239, 5.718, 1.253], [3.867, 3.238, 11.367], [3.709, 6.503, 3.719], [2.181, 0.296, 11.967], [11.325, 4.147, 8.817], [1.706, 4.196, 5.845], [2.346, 4.946, 2.478], [11.973, 2.92, 6.889], [1.595, 2.656, 11.222], [2.722, 11.01, 10.056], [1.812, 8.072, 3.776], [0.478, 1.427, 1.235], [1.999, 9.722, 2.135], [0.457, 8.972, 5.545], [11.249, 2.651, 10.62], [3.601, 1.424, 2.982], [6.279, 5.963, 7.43], [3.564, 5.251, 0.484], [10.131, 4.347, 1.523], [7.888, 6.589, 10.246], [2.715, 11.808, 5.759], [3.372, 8.746, 0.582], [4.204, 1.306, 0.709], [9.632, 7.916, 3.233], [11.545, 7.105, 6.683], [2.482, 6.127, 10.632], [3.902, 7.486, 9.369], [10.779, 6.524, 8.928], [1.74, 2.728, 2.683], [3.419, 7.494, 7.077], [1.4, 7.822, 11.651], [10.168, 2.533, 5.356], [4.301, 1.582, 5.251], [2.288, 11.557, 3.475]]}}, "notes_on_the_results": {"known_limit": "A later test found that the cells of amorphous Si₄₉H₃₅C₁₆ at 2.023 g/cm³ (a packing of 92) have partly unmixed. On average, Si is 89% of the atoms in a cell's richer half and 23% in the other, where a random mix would give about 56% and 41%. The means over the cells may therefore depend on their size, and needn't be a uniform film's. "}, "run_times": ["melt and quenches on learned NEPs in LAMMPS, and an anneal on PET-MAD-S 1.6, 6 runs (131 to 132 atoms): 3,554 to 7,071 s each on 4 vCPUs (AMD EPYC, Intel Xeon).", "r²SCAN+rVV10 relaxation in VASP, 5 runs (131 to 132 atoms): 585 to 1,857 s each on 16 vCPUs (AMD EPYC, Intel Xeon).", "r²SCAN response to a field in VASP, 2 runs (131 atoms): 1,865 to 2,813 s each on 16 vCPUs (AMD EPYC).", "r²SCAN+rVV10 force constants in VASP, 2 runs (131 atoms): 750 to 1,275 s each on 16 vCPUs (AMD EPYC).", "r²SCAN+rVV10 elastic constants in VASP, 5 runs (131 to 132 atoms): 736 to 1,734 s each on 16 vCPUs (AMD EPYC, Intel Xeon).", "HSE06 levels in VASP, 3 runs (131 to 132 atoms): 124 to 569 s each on 16 vCPUs (AMD EPYC).", "r²SCAN optical spectrum in VASP, 3 runs (131 to 132 atoms): 428 to 763 s each on 16 vCPUs (AMD EPYC, Intel Xeon).", "r²SCAN response to a field in VASP, with no result: 87 s on 16 vCPUs (Intel Xeon)."]}